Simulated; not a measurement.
{"formula": "MnF2", "space_group": "Pbcn", "property": "altermagnetism and spin splitting", "method": {"name": "r²SCAN+U (U = 1.7 eV on Mn)", "program": "dft", "known_error": "Its classing of a given order agreed with a second analysis for all 137 antiferromagnets in our tests, and r²SCAN overstated the largest splitting by 40% in the one metal that we set against photoemission (Yang et al., arXiv:2405.12575)."}, "notes": ["A mean splitting is over a k-mesh with points where symmetry allows no splitting, which in our tests made it typically 5% too low, and can hide most of a small one.", "The remaining notes are on the crystal's structure and ground state.", "In our tests on five chlorides and bromides, the gap in r²SCAN with a U was up to 1.5 eV too narrow. We have tested no fluoride, whose gap may be several eV too narrow.", "r²SCAN+U can choose the wrong magnetic order, or give one to a crystal that really has none."], "values": {"is_altermagnet": true, "largest_spin_moment_within_a_sphere_μB": 4.23, "wave_type": "d", "mean_splitting_in_the_top_1_eV_of_filled_states_eV": 0.029, "mean_splitting_in_the_bottom_1_eV_of_empty_states_eV": 0.012, "largest_splitting_in_those_filled_states_eV": 0.2, "is_clearly_below_other_sorts_of_order": true, "best_other_order_less_best_altermagnet_meV_per_magnetic_atom": 4.8}, "measured": ["Measured on MnF2 (rutile, P42/mnm): ordered moment 5 μB (for Mn)."], "structure": {"cell": {"a": 4.956, "b": 5.817, "c": 5.364}, "sites": [["Mn", "4c", 0, 0.1708, 0.25], ["F", "8d", 0.2285, 0.1059, 0.5789]], "relaxed_in": "r²SCAN+U (U = 1.7 eV on Mn)", "starting_structure": "a calculated one from the Materials Project"}, "ground_state": {"method": "r²SCAN+U", "program": "dft", "energy_above_hull_meV_per_atom": 0, "magnetic_order": "antiferromagnetic"}, "notes_on_the_results": {"notes": ["In the calculated order, spins are parallel out to 3.34 Å, and opposed in all of the Mn–Mn pairs at 3.77 Å and in all at 3.82 Å. The real crystal's pattern can be another.", "It is an altermagnet, of d-wave type. No translation or inversion takes one spin's atoms to the other's, but a twofold screw rotation does. So the two spins' bands are split, with a sign that changes across two surfaces through Γ. Of the orders that were searched, the best that isn't an altermagnet lies 5.5 meV per Mn higher. That compares the best order of each sort on the structure and k-points of the search's rougher runs, and so leaves out what each gains by relaxing. An order that alternates from cell to cell is no altermagnet. For each of the 7 distinct ways to double the cell, the one that is most like this order was also run, with no atom moved from this order's own relaxed structure. The lowest of those, which alternates across the (010) planes, lies 4.8 meV per Mn higher. The energy that is given for the best other order counts the lowest of the doubled cells too.", "The splittings leave out spin–orbit coupling, and are between each band and the same band of the other spin at its k-point. The largest splitting found in the top 1 eV of the filled states is 0.20 eV, between −0.33 and −0.13 eV from the valence top, at a point near k = (0.24, 0.5, 0.25). Bands are paired in order of energy, which understates a splitting where they cross. Here k is in the reciprocal axes of the conventional cell."]}, "run_times": {"this_property": ["r²SCAN+U single point (12 atoms, 128 k-points, spin-polarised): 22 s on 4 vCPUs (AMD EPYC).", "r²SCAN+U single point, 7 runs (24 atoms, spin-polarised): from 9 s to 20 s (both of those: 64 k-points) on 16 vCPUs (AMD EPYC), summing to 87 s.", "Together these used 25 vCPU-minutes."]}}